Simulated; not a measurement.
{"formula": "HfZrPt2", "space_group": "Amm2", "property": "orbital make-up of the electronic states", "method": {"name": "r²SCAN, with Löwdin's projections of the states", "program": "our DFT code", "known_error": "In our tests on 61 crystals, our DFT code and VASP agreed within 0.05 eV on a centre and 1 point on a share nine times in ten, but another choice of orbitals often changes a share by 10 to 60% of itself, and typically moves a centre by 0.1 eV, or by 0.3 for an early metal's d and 0.7 for a metal's p."}, "notes": ["Our DFT code projects the states on free atoms' orbitals, made orthogonal by Löwdin's method, and our own script averages over energy, so counts and shares are approximate.", "A shell's centre is the mean energy of the middle 80% of its filled states, over all its element's atoms, and its marks are the means around their 10% and 90% points. Its count includes its share of the bonds, so a formally empty shell has one too.", "Energies are from the Fermi level, and states are counted down to −12 eV, or −17 for Hf 5d and Zr 4d. A shell may have gaps between its marks, so its centre is a mean and needn't be a level. Weight in a distant band can pull a mark far out, and the centre too.", "Densities of states are of both spins, and are converged to about 5%, except beside narrow peaks and in dips. Those at the Fermi level are averaged over about 0.1 eV, so beside a steep edge they take in its tail.", "The rest of the states lies in shells that aren't named, such as most elements' outer s, or in no orbital, as between the atoms. Most metals' empty p shells aren't projected on, so their neighbours' counts and shares take in part of that weight.", "These states are calculated without spin–orbit coupling, which would split Hf 5d and Pt 5d."], "values": {"filled_shells": {"Hf 5d": {"electrons_per_atom": 2.9, "centre_eV": -2.94, "lower_mark_eV": -5.7, "upper_mark_eV": -0.5}, "Zr 4d": {"electrons_per_atom": 3.0, "centre_eV": -2.85, "lower_mark_eV": -5.7, "upper_mark_eV": -0.4}, "Pt 5d": {"electrons_per_atom": 8.8, "centre_eV": -4.16, "lower_mark_eV": -5.5, "upper_mark_eV": -2.7}}, "states_at_the_fermi_level_per_eV_per_atom": 0.38, "mean_states_per_eV_per_atom_in_ranges_from_the_fermi_level": {"−1.5 to 0 eV": 0.59, "−0.3 to 0 eV": 0.43, "0 to 0.3 eV": 0.43, "0 to 1.5 eV": 0.71}, "shares_at_the_fermi_level_percent": {"Zr 4d": 32, "Hf 5d": 29, "Pt 5d": 12, "the rest": 27}, "states_at_the_fermi_level_per_eV_per_atom_of_its_element": {"Hf 5d": 0.43, "Zr 4d": 0.49, "Pt 5d": 0.093}}, "structure": {"cell": {"a": 4.278, "b": 3.411, "c": 10.36}, "sites": [["Hf", "2a", 0, 0, 0], ["Zr", "2b", 0.5, 0, 0.2832], ["Pt", "2a", 0, 0, 0.7336], ["Pt", "2b", 0.5, 0, 0.5487]], "relaxed_in": "r²SCAN", "starting_structure": "a calculated one from the Open Quantum Materials Database"}, "ground_state": {"method": "r²SCAN", "program": "our DFT code", "energy_above_hull_meV_per_atom": 1, "magnetic_order": "none"}, "notes_on_the_results": {"notes": ["Within 1.5 eV of the Fermi level the density of states, per eV and atom and averaged over about 0.1 eV, is highest (1.15) at +1.05 eV. Within 1.5 eV of the Fermi level it is lowest (0.32) at the lower end of that range."]}, "run_times": {"this_property": ["Our DFT code, r²SCAN single point with density of states (4 atoms, 968 k-points, 6,000-point k-mesh for the density of states): 27 s on 16 vCPUs (AMD EPYC)."]}}